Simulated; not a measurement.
{"formula": "MgB2O4", "space_group": "Pbcn", "property": "Bader charges", "method": {"name": "r²SCAN, with Bader's analysis of the density", "program": "our DFT code", "known_error": "In our tests on over 100 crystals, our DFT code's and VASP's mean charges of an element differed by 0.01 e in the median, and by about 0.3 e at most, in perchlorates, where our DFT code's match a calculation with all the electrons."}, "notes": ["A Bader charge is not an oxidation state: in a salt it's usually smaller, and in an alloy it also counts how the atoms share the space.", "Our own script averages the atoms' charges, and gives any maximum of the density on a bond between two like atoms of a non-metal or metalloid to those atoms.", "The remaining notes are on the crystal's structure and ground state.", "The gap in r²SCAN is typically 20 to 30% too narrow, by our tests."], "caution": "The crystal's structure or ground state is in some doubt; see the notes after the results.", "structure": {"cell": {"a": 11.12, "b": 4.31, "c": 5.671}, "sites": [["Mg", "4c", 0, 0.1254, 0.25], ["B", "8d", 0.1915, 0.3235, 0.5919], ["O", "8d", 0.0828, 0.2071, 0.5552], ["O", "8d", 0.2043, 0.3546, 0.1149]], "relaxed_in": "r²SCAN", "starting_structure": "a guess, made by putting other elements into another crystal's structure, and relaxing or resizing it with learned potentials"}, "values": {"mean_charges_e": {"Mg": 1.78, "B": 2.43, "O": -1.66}, "mean_basin_volumes_Å3": {"Mg": 5.2, "B": 1.4, "O": 15.0}}, "ground_state": {"method": "r²SCAN", "program": "our DFT code", "energy_above_hull_meV_per_atom": 69, "magnetic_order": "none"}, "notes_on_the_results": {"notes": ["The remaining notes are on the crystal's structure and ground state.", "Another structure of this formula, one from OQMD in space group C2/c, lies 36 meV per atom below the crystal."]}, "run_times": {"this_property": ["Our DFT code, r²SCAN single point with Bader charges (28 atoms, 140 k-points): 14 s on 16 vCPUs (AMD EPYC)."]}}